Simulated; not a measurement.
{"property": "binding energies and charge levels of a defect pair", "host": "monoclinic HfO₂", "formula": "HfO2", "space_group": "P2_1/c", "defect": "Sn on a site of Hf next to an interstitial N", "symbol": "Sn_Hf–N_i", "method": "The defects' values and the gaps are calculated by DFT, and not measured. The main ones are the hybrid HSE06's, with PBE0's and r²SCAN's beside them where those were obtained. The program is the DFT code, a plane-wave PAW code, at 420 eV, with one mean-value k-point in each supercell. In every functional the cell is held at r²SCAN's lattice, and the host's sites and the distances between them are r²SCAN's. At each charge r²SCAN relaxed many starts in the small cell (sites, bonds made or broken, spins and random moves), and the best of those in the main cell. HSE06 then relaxed the best few at the charges that might be stable, with further starts where a carrier might settle on one atom. PBE0, whose gap is wider, relaxed HSE06's lowest states again. Charged cells have Kumagai and Oba's correction (Phys. Rev. B 89, 195205), by our own code, with the static permittivity. Band edges are the perfect crystal's in the same functional, a hybrid's from a coarse mesh plus r²SCAN's change to a fine one, and they aren't shifted to the measured gap. As a check of the size, r²SCAN's lowest structures were relaxed again in the large cell. There is no spin–orbit coupling, dispersion term or vibrational energy. Each run's spin is collinear and fixed. Open shells with no net spin were tried only on dangling bonds in a covalent crystal, or where some moments had turned over by themselves. Holes on separate anions were mostly tried only with parallel spins, so their net spin is undecided.", "known_error": "Against 60 measured levels of pairs, most of them in Si and none a deep one in an oxide, this method's HSE06 missed by 0.09 eV on average and by at most 0.42, so close levels or spins may be in the wrong order, and 14 of the 60 came out metastable or at or beyond a band's edge. Against 18 measured binding energies HSE06 missed by 0.21 eV on average and by at most 0.74, nearly always binding too strongly. Other functionals' values weren't checked against measurements. Levels in wide-gap oxides and nitrides are probably less sure, since they move with the share of exact exchange. The large cell moved about 95% of r²SCAN's levels and bindings by 0.09 eV or less, though it tends to move a layered host's further. Searching 61 defects again, with three times the random moves, found a lower state in HSE06 for 5 of them, by 0.2 to 0.5 eV, and at 7 of 183 stable charges.", "definitions": "The two parts are nearest neighbours of their kinds of site, and an interstitial lies beside its partner or on an atom beside it. A binding energy is the separate parts' energy less the pair's, so it's positive where they attract. At a fixed charge the parts share it in the cheapest way that their counted states allow, which may leave a hole (h⁺) or an electron (e⁻) to the crystal. At a given Fermi level each has its own stable charge, and electrons come and go at that level. A neutral defect is the lowest of its neutral state and its charged ones with their carriers given to the crystal, at the band's edge or self-trapped. Each charge has the lowest sites, shape and spin that were found for it, so a level may join states on unlike sites. Levels are thermodynamic. Stable charges, structures and unlabelled values are HSE06's. A level at or just beyond an edge is of a localised state, and may lie inside the real gap, above all where HSE06's is too narrow. Another functional's values are for the same charges, from its own valence band, and may lie outside its own gap. They're left out where no such state was obtained in it, or its lowest isn't counted. A state isn't counted if a carrier has over 30% of its weight spread on the far half of the atoms, so shallow, hydrogen-like levels are missing, and such a donor or acceptor shows as charged across the gap. Nor is one in which the host breaks down at an extreme charge, by joining its anions with more holes than the parts bring or by further atoms leaving their sites, though most that have a milder charge's shape do count, as do most pairs with v_O at +2. Such states weren't searched in full. A state's energy is its cell's less the perfect cell's, with its electrons exchanged at the valence band's top and no reservoir for its atoms. Its nearest atoms are in Å from its middle. An atom's moment is the spin in its share of the cell, which can be a neighbour's dangling bond's. A small v is a vacancy.", "notes_with_values_in_HSE06_unless_they_name_another_method": ["Some of these results are doubtful; see the notes after them."], "band_gap_eV": {"HSE06": 5.69, "PBE0": 6.45, "r2SCAN": 4.59}, "binding_energies": {"at_fixed_charge": [{"reaction": "Sn_Hf(+1) + N_i(+3) + h⁺ → Sn_Hf–N_i(+5)", "binding_eV": {"HSE06": 0.67}}, {"reaction": "Sn_Hf(0) + N_i(+3) → Sn_Hf–N_i(+3)", "binding_eV": {"HSE06": 0.41, "PBE0": 0.42, "r2SCAN": 0.18, "r2SCAN_in_the_large_cell": 0.15}}, {"reaction": "Sn_Hf(0) + N_i(+2) → Sn_Hf–N_i(+2)", "binding_eV": {"HSE06": 0.12, "PBE0": 0.12, "r2SCAN": 0.1, "r2SCAN_in_the_large_cell": 0.1}}, {"reaction": "Sn_Hf(0) + N_i(+1) → Sn_Hf–N_i(+1)", "binding_eV": {"HSE06": 0.12, "PBE0": 0.12, "r2SCAN": 0.1, "r2SCAN_in_the_large_cell": 0.09}}, {"reaction": "Sn_Hf(0) + N_i(0) → Sn_Hf–N_i(0)", "binding_eV": {"HSE06": 0.27, "PBE0": 0.27, "r2SCAN": 0.21, "r2SCAN_in_the_large_cell": 0.21}}, {"reaction": "Sn_Hf(0) + N_i(-1) → Sn_Hf–N_i(-1)", "binding_eV": {"HSE06": 0.31, "PBE0": 0.32, "r2SCAN": 0.29, "r2SCAN_in_the_large_cell": 0.27}}, {"reaction": "Sn_Hf(0) + N_i(-3) → Sn_Hf–N_i(-3)", "binding_eV": {"HSE06": 0.17, "PBE0": 0.17, "r2SCAN": 0.15, "r2SCAN_in_the_large_cell": 0.13}}], "by_fermi_level_in_HSE06": [{"fermi_level": "the host's own trapped hole's", "reaction": "Sn_Hf(+1) + N_i(+3) → Sn_Hf–N_i(+5) + e⁻", "binding_eV": {"HSE06": 0.67}}, {"fermi_level": "mid-gap", "reaction": "Sn_Hf(0) + N_i(-1) → Sn_Hf–N_i(-1)", "binding_eV": {"HSE06": 0.31}}, {"fermi_level": "the conduction band's bottom", "reaction": "Sn_Hf(-2) + N_i(-3) → Sn_Hf–N_i(-3) + 2 e⁻", "binding_eV": {"HSE06": -2.13}}], "between_neutral_defects_in_HSE06": {"binding_eV": {"HSE06": 0.27}, "with_their_carriers_in_the_crystal": []}}, "stable_charges_in_HSE06": [5, 3, 2, 1, 0, -1, -3], "charge_transition_levels": [{"transition": "(+5/+3)", "above_valence_band_eV": {"HSE06": 0.26, "PBE0": 0.63, "r2SCAN": -0.51, "r2SCAN_in_the_large_cell": -0.46}, "below_conduction_band_in_HSE06_eV": 5.43}, {"transition": "(+3/+2)", "above_valence_band_eV": {"HSE06": 1.23, "PBE0": 1.6, "r2SCAN": 0.32, "r2SCAN_in_the_large_cell": 0.3}, "below_conduction_band_in_HSE06_eV": 4.46}, {"transition": "(+2/+1)", "above_valence_band_eV": {"HSE06": 2.0, "PBE0": 2.39, "r2SCAN": 1.19, "r2SCAN_in_the_large_cell": 1.2}, "below_conduction_band_in_HSE06_eV": 3.69}, {"transition": "(+1/0)", "above_valence_band_eV": {"HSE06": 2.36, "PBE0": 2.74, "r2SCAN": 1.54, "r2SCAN_in_the_large_cell": 1.54}, "below_conduction_band_in_HSE06_eV": 3.33}, {"transition": "(0/-1)", "above_valence_band_eV": {"HSE06": 2.52, "PBE0": 2.91, "r2SCAN": 1.77, "r2SCAN_in_the_large_cell": 1.78}, "below_conduction_band_in_HSE06_eV": 3.16}, {"transition": "(-1/-3)", "above_valence_band_eV": {"HSE06": 3.83, "PBE0": 4.22, "r2SCAN": 2.99, "r2SCAN_in_the_large_cell": 2.99}, "below_conduction_band_in_HSE06_eV": 1.85}], "levels_of_metastable_charges_between": [{"transition": "(+5/+4)", "above_valence_band_eV": {"HSE06": 0.34, "r2SCAN": -0.39}, "below_conduction_band_in_HSE06_eV": 5.34}, {"transition": "(+4/+3)", "above_valence_band_eV": {"HSE06": 0.18, "r2SCAN": -0.62}, "below_conduction_band_in_HSE06_eV": 5.51}, {"transition": "(-1/-2)", "above_valence_band_eV": {"HSE06": 4.58, "r2SCAN": 3.59}, "below_conduction_band_in_HSE06_eV": 1.1}, {"transition": "(-2/-3)", "above_valence_band_eV": {"HSE06": 3.08, "r2SCAN": 2.39}, "below_conduction_band_in_HSE06_eV": 2.6}], "parts_alone": {"Sn_Hf": {"stable_charges_in_HSE06": [1, 0, -2], "charge_transition_levels": [{"transition": "(+1/0)", "above_valence_band_eV": {"HSE06": 0.16, "PBE0": 0.54}, "below_conduction_band_in_HSE06_eV": 5.53}, {"transition": "(0/-2)", "above_valence_band_eV": {"HSE06": 4.54, "PBE0": 4.94, "r2SCAN": 3.82, "r2SCAN_in_the_large_cell": 3.82}, "below_conduction_band_in_HSE06_eV": 1.15}], "levels_of_metastable_charges_between": [{"transition": "(0/-1)", "above_valence_band_eV": {"HSE06": 4.76, "PBE0": 5.17, "r2SCAN": 4.01, "r2SCAN_in_the_large_cell": 4.01}, "below_conduction_band_in_HSE06_eV": 0.92}, {"transition": "(-1/-2)", "above_valence_band_eV": {"HSE06": 4.31, "PBE0": 4.71, "r2SCAN": 3.62, "r2SCAN_in_the_large_cell": 3.63}, "below_conduction_band_in_HSE06_eV": 1.37}]}, "N_i": {"stable_charges_in_HSE06": [3, 2, 1, 0, -1, -3], "charge_transition_levels": [{"transition": "(+3/+2)", "above_valence_band_eV": {"HSE06": 0.93, "PBE0": 1.31, "r2SCAN": 0.24, "r2SCAN_in_the_large_cell": 0.25}, "below_conduction_band_in_HSE06_eV": 4.75}, {"transition": "(+2/+1)", "above_valence_band_eV": {"HSE06": 2.0, "PBE0": 2.38, "r2SCAN": 1.19, "r2SCAN_in_the_large_cell": 1.19}, "below_conduction_band_in_HSE06_eV": 3.69}, {"transition": "(+1/0)", "above_valence_band_eV": {"HSE06": 2.51, "PBE0": 2.89, "r2SCAN": 1.64, "r2SCAN_in_the_large_cell": 1.66}, "below_conduction_band_in_HSE06_eV": 3.18}, {"transition": "(0/-1)", "above_valence_band_eV": {"HSE06": 2.57, "PBE0": 2.96, "r2SCAN": 1.85, "r2SCAN_in_the_large_cell": 1.84}, "below_conduction_band_in_HSE06_eV": 3.12}, {"transition": "(-1/-3)", "above_valence_band_eV": {"HSE06": 3.76, "PBE0": 4.15, "r2SCAN": 2.92, "r2SCAN_in_the_large_cell": 2.92}, "below_conduction_band_in_HSE06_eV": 1.93}], "levels_of_metastable_charges_between": [{"transition": "(-1/-2)", "above_valence_band_eV": {"HSE06": 4.48, "r2SCAN": 3.51}, "below_conduction_band_in_HSE06_eV": 1.21}, {"transition": "(-2/-3)", "above_valence_band_eV": {"HSE06": 3.04, "r2SCAN": 2.33}, "below_conduction_band_in_HSE06_eV": 2.65}]}}, "states": [{"method": "HSE06", "charge": 5, "stable_for_fermi_levels_eV": [0.0, 0.26], "net_spin_μB": 0, "structure": "One N lies between the sites, with 3 O at 1.22 to 1.26 Å and 2 Hf at 2.74 to 2.76 Å. One Sn lies between the sites, with 6 O at 1.95 to 2.46 Å. A 7-fold site of Hf is empty, 1.48 Å from the N and 1.55 Å from the Sn. Those two atoms are 2.97 Å apart.", "energy_eV": {"HSE06": 9314.367}, "of_which_Kumagai_Oba_correction_eV": 2.071, "nearest_atoms": ["N 0.57 0.12 -1.36", "Sn -0.73 -0.19 1.30", "O 0.77 -1.07 -1.19", "O -0.43 0.60 -1.90", "O 1.47 0.94 -1.07", "O -0.98 1.65 0.70", "O 0.81 -1.41 1.51", "O -1.69 -0.99 -0.24", "O -1.86 -1.69 2.27", "O -1.34 0.62 3.15", "O 1.26 1.17 1.78", "Hf 3.10 -0.37 -2.29", "Hf 0.65 2.51 -2.75", "O 2.17 1.15 -3.50", "O -1.16 -1.81 -2.86"], "next_state_found": {"method": "HSE06", "higher_by_eV": {"HSE06": 0.57}, "net_spin_μB": 0, "structure": "One Sn lies 0.37 Å from a 7-fold site of Hf, with 6 O at 1.97 to 2.32 Å. One N lies between the sites, with 3 O at 1.22 to 1.24 Å and 2 Hf at 2.51 to 2.90 Å. Those two atoms are 2.85 Å apart."}}, {"method": "HSE06", "charge": 4, "stable_for_fermi_levels_eV": null, "net_spin_μB": 1, "structure": "One N lies between the sites, with 3 O at 1.30 to 1.33 Å and 2 Hf at 2.74 to 2.79 Å. One Sn lies between the sites, with 6 O at 1.95 to 2.36 Å. A 7-fold site of Hf is empty, 1.25 Å from the N and 1.47 Å from the Sn. Those two atoms are 2.69 Å apart. Its largest moments, in μB, are 0.44 on N, 0.17 on O, 0.17 on O and 0.12 on O.", "energy_eV": {"HSE06": 9314.711}, "of_which_Kumagai_Oba_correction_eV": 1.285}, {"method": "HSE06", "charge": 3, "stable_for_fermi_levels_eV": [0.26, 1.23], "net_spin_μB": 0, "structure": "One N lies between the sites, with 3 O at 1.38 to 1.40 Å, 1 Sn at 2.29 Å and 2 Hf at 2.80 to 2.85 Å. One Sn lies between the sites, with 6 O at 1.95 to 2.34 Å and 1 N at 2.29 Å. A 7-fold site of Hf is empty, 1.04 Å from the N and 1.27 Å from the Sn. Those two atoms are 2.29 Å apart.", "energy_eV": {"HSE06": 9314.887}, "of_which_Kumagai_Oba_correction_eV": 0.709, "nearest_atoms": ["N 0.49 0.08 -0.99", "Sn -0.60 -0.15 1.01", "O -0.38 0.51 -1.97", "O 1.05 -1.15 -1.34", "O 1.53 1.01 -1.08", "O -1.08 1.71 0.67", "O -1.74 -1.02 -0.33", "O 0.81 -1.47 1.47", "O -1.85 -1.65 2.13", "O 1.17 1.11 1.71", "O -1.37 0.62 3.09", "Hf 2.90 -0.37 -2.33", "Hf 0.58 2.32 -2.74"], "next_state_found": {"method": "HSE06", "higher_by_eV": {"HSE06": 0.2}, "net_spin_μB": 0, "structure": "One N lies between the sites, with 2 O at 1.25 Å and 3 Hf at 2.48 to 2.92 Å. One Sn lies on a 7-fold site of Hf, with 7 O at 2.01 to 2.57 Å. Those two atoms are 3.35 Å apart."}}, {"method": "HSE06", "charge": 2, "stable_for_fermi_levels_eV": [1.23, 2.0], "net_spin_μB": 1, "structure": "One N lies between the sites, with 2 O at 1.33 to 1.36 Å and 4 Hf at 2.38 to 2.93 Å. One Sn lies on a 7-fold site of Hf, with 7 O at 2.02 to 2.51 Å. Those two atoms are 3.30 Å apart. Its largest moments, in μB, are 0.66 on N, 0.15 on O and 0.11 on O.", "energy_eV": {"HSE06": 9316.115}, "of_which_Kumagai_Oba_correction_eV": 0.34, "nearest_atoms": ["N 0.21 0.15 1.63", "Sn -0.21 -0.15 -1.63", "O 0.56 -0.72 0.69", "O 0.85 1.33 1.37", "O 0.93 -1.72 -2.20", "O -0.86 1.20 -2.99", "O 1.53 0.83 -1.19", "O -1.59 -1.35 -0.58", "O -1.27 1.31 -0.38", "O -1.37 -1.30 -3.23", "Hf -1.03 -0.23 3.62", "O -1.82 1.30 2.26", "O 0.02 -1.91 3.04", "O 0.64 0.91 3.99", "Hf 2.56 0.15 0.53", "O -2.22 -1.28 2.00", "Hf -0.72 -2.54 1.11", "Hf -0.79 2.85 1.03"], "next_state_found": {"method": "HSE06", "higher_by_eV": {"HSE06": 0.11}, "net_spin_μB": 1, "structure": "One N lies between the sites, with 2 O at 1.34 to 1.35 Å and 3 Hf at 2.40 to 2.90 Å. One Sn lies on a 7-fold site of Hf, with 7 O at 2.02 to 2.25 Å. Those two atoms are 2.91 Å apart. Its largest moments, in μB, are 0.66 on N, 0.14 on O and 0.11 on O."}}, {"method": "HSE06", "charge": 1, "stable_for_fermi_levels_eV": [2.0, 2.36], "net_spin_μB": 0, "structure": "One N lies between the sites, with 2 O at 1.43 to 1.48 Å and 2 Hf at 2.14 to 2.43 Å. One Sn lies on a 7-fold site of Hf, with 7 O at 2.01 to 2.40 Å. Those two atoms are 2.99 Å apart.", "energy_eV": {"HSE06": 9318.112}, "of_which_Kumagai_Oba_correction_eV": 0.063, "nearest_atoms": ["N -0.61 -1.14 -0.75", "Sn 0.61 1.14 0.75", "O -0.38 0.19 -1.22", "O -0.78 -1.98 -1.96", "O -0.55 -0.29 1.55", "O -1.10 2.16 0.36", "O 1.27 2.48 2.15", "O 2.07 -0.04 -0.24", "Hf 1.21 -1.18 -1.89", "O 1.66 2.57 -0.46", "O 1.80 -0.02 2.41", "Hf -2.16 -1.49 1.08", "O -1.17 -3.20 0.52", "O -2.99 -0.01 -0.25", "O 1.78 -2.63 -0.47"], "next_state_found": {"method": "HSE06", "higher_by_eV": {"HSE06": 0.05}, "net_spin_μB": 0, "structure": "One N lies between the sites, with 2 O at 1.44 to 1.47 Å and 2 Hf at 2.15 to 2.44 Å. One Sn lies on a 7-fold site of Hf, with 7 O at 2.03 to 2.35 Å. Those two atoms are 3.46 Å apart."}}, {"method": "HSE06", "charge": 0, "stable_for_fermi_levels_eV": [2.36, 2.52], "net_spin_μB": 1, "structure": "One O lies between the sites, with 1 N at 1.31 Å, 2 Hf at 2.15 to 2.48 Å, 4 O at 2.41 to 2.64 Å and 1 Sn at 2.69 Å. One Sn lies 0.31 Å from a 7-fold site of Hf, with 5 O at 2.01 to 2.14 Å and 1 N at 2.08 Å. One N lies on a 3-fold site of O, with 1 O at 1.31 Å, 1 Sn at 2.08 Å and 2 Hf at 2.25 to 2.41 Å. Its largest moments, in μB, are 0.54 on N and 0.36 on O.", "energy_eV": {"HSE06": 9320.47}, "of_which_Kumagai_Oba_correction_eV": 0, "nearest_atoms": ["O 0.32 1.11 0.43", "Sn -0.72 -1.36 0.14", "N 0.40 0.25 -0.57", "O 1.07 -2.27 0.31", "O -1.37 -2.55 -1.40", "O -1.81 -2.74 1.20", "O -2.22 -0.06 0.89", "O -0.04 -0.71 2.06", "Hf 2.24 1.54 -0.45", "O 1.24 3.31 0.13", "Hf -0.30 1.07 -2.73", "Hf -1.04 1.02 2.50", "O -1.87 0.04 -1.80", "O 0.65 2.13 2.82", "O -1.79 2.52 1.15", "O 1.44 2.10 -2.31", "O 2.86 0.00 0.96", "O -1.29 2.60 -1.45", "O 0.91 -0.45 -3.33"], "next_state_found": {"method": "HSE06", "higher_by_eV": {"HSE06": 0.11}, "net_spin_μB": 1, "structure": "One O lies between the sites, with 1 N at 1.31 Å, 3 Hf at 2.17 to 2.75 Å, 6 O at 2.42 to 2.60 Å and 1 Sn at 2.77 Å. One Sn lies on a 7-fold site of Hf, with 6 O at 2.05 to 2.21 Å and 1 N at 2.07 Å. One N lies on a 3-fold site of O, with 1 O at 1.31 Å, 1 Sn at 2.07 Å and 2 Hf at 2.24 to 2.35 Å. Its largest moments, in μB, are 0.50 on N and 0.36 on O."}}, {"method": "HSE06", "charge": -1, "stable_for_fermi_levels_eV": [2.52, 3.83], "net_spin_μB": 0, "structure": "One O lies between the sites, with 1 N at 1.43 Å, 4 Hf at 2.10 to 2.89 Å and 6 O at 2.33 to 2.68 Å. One Sn lies on a 7-fold site of Hf, with 1 N at 2.05 Å and 6 O at 2.07 to 2.29 Å. One N lies on a 3-fold site of O, with 1 O at 1.43 Å, 1 Sn at 2.05 Å and 2 Hf at 2.12 to 2.22 Å.", "energy_eV": {"HSE06": 9322.993}, "of_which_Kumagai_Oba_correction_eV": 0.108, "nearest_atoms": ["O 1.25 0.00 -0.52", "Sn -1.50 0.52 0.16", "N 0.25 -0.52 0.36", "O -0.40 2.12 -0.54", "O -3.03 1.61 1.08", "Hf 1.47 -2.08 -0.39", "O -2.15 -0.94 -1.30", "O -0.75 1.16 2.10", "Hf 1.00 0.09 2.36", "O -2.55 -1.05 1.32", "O -2.64 1.57 -1.54", "O 2.57 1.62 -1.55", "O 3.18 -1.03 -1.36", "Hf 1.83 0.06 -2.84", "Hf 3.54 0.48 0.11", "O 0.77 -1.63 -2.37", "O 2.06 1.69 1.17", "O 2.57 -1.04 1.36", "O -0.18 -1.44 3.01", "O -0.29 -3.18 -0.62"], "next_state_found": {"method": "HSE06", "higher_by_eV": {"HSE06": 0.06}, "net_spin_μB": 0, "structure": "One O lies between the sites, with 1 N at 1.46 Å, 3 Hf at 2.07 to 2.62 Å and 4 O at 2.33 to 2.68 Å. One Sn lies on a 7-fold site of Hf, with 1 N at 2.06 Å and 6 O at 2.06 to 2.24 Å. One N lies on a 3-fold site of O, with 1 O at 1.46 Å, 1 Sn at 2.06 Å and 2 Hf at 2.13 to 2.17 Å."}}, {"method": "HSE06", "charge": -2, "stable_for_fermi_levels_eV": null, "net_spin_μB": 1, "structure": "One O lies between the sites, with 3 Hf at 2.13 to 2.23 Å, 1 N at 2.16 Å and 5 O at 2.41 to 2.74 Å. One N lies 0.82 Å from a 3-fold site of O, with 1 Sn at 2.07 Å, 3 Hf at 2.11 to 2.94 Å and 6 O at 2.16 to 2.71 Å. One Sn lies on a 7-fold site of Hf, with 6 O at 2.06 to 2.26 Å and 1 N at 2.07 Å. Its largest moments, in μB, are 0.72 on N and 0.16 on O.", "energy_eV": {"HSE06": 9327.578}, "of_which_Kumagai_Oba_correction_eV": 0.379}, {"method": "HSE06", "charge": -3, "stable_for_fermi_levels_eV": [3.83, 5.69], "net_spin_μB": 0, "structure": "One O lies between the sites, with 3 Hf at 2.05 to 2.21 Å, 4 O at 2.39 to 2.59 Å and 1 N at 2.47 Å. One N lies between the sites, with 1 Sn at 2.12 Å, 3 Hf at 2.12 to 2.24 Å and 6 O at 2.44 to 2.74 Å. One Sn lies on a 7-fold site of Hf, with 6 O at 2.03 to 2.31 Å and 1 N at 2.12 Å. A 3-fold site of O is empty, 1.40 Å from the O, 1.11 Å from the N and 2.17 Å from the Sn.", "energy_eV": {"HSE06": 9330.661}, "of_which_Kumagai_Oba_correction_eV": 0.758, "nearest_atoms": ["O -0.24 -0.41 1.59", "N 0.57 0.84 -0.37", "Sn -0.52 -0.52 -1.59", "Hf 1.56 -0.77 0.68", "Hf -0.82 1.52 1.07", "O 0.77 0.51 -2.78", "O 1.11 -1.71 -1.16", "O -1.21 -1.96 -2.94", "O -2.14 0.50 -0.59", "Hf -1.28 -0.52 3.54", "Hf 2.01 1.77 -1.80", "O -1.62 -2.11 -0.34", "O -1.71 0.55 -3.25", "O -0.37 1.30 3.26", "O 0.85 -2.66 1.32", "O 3.12 0.52 -0.52", "O -2.61 0.53 2.03", "O -2.11 -2.07 2.28", "O 0.75 2.79 1.47", "O 0.37 -1.66 3.96", "O 1.16 3.53 -1.21", "O 2.53 0.55 2.08"], "next_state_found": {"method": "HSE06", "higher_by_eV": {"HSE06": 0.15}, "net_spin_μB": 0, "structure": "One O lies between the sites, with 3 Hf at 2.04 to 2.22 Å, 4 O at 2.39 to 2.62 Å and 1 N at 2.46 Å. One N lies between the sites, with 4 Hf at 2.11 to 2.19 Å and 5 O at 2.45 to 2.71 Å. One Sn lies on a 7-fold site of Hf, with 7 O at 2.04 to 2.37 Å. A 3-fold site of O is empty, 1.38 Å from the O, 1.13 Å from the N and 3.56 Å from the Sn."}}], "search": {"charges_tried": [-5, -4, -3, -2, -1, 0, 1, 2, 3, 4, 5, 6, 7], "r2SCAN_relaxations_in_the_small_cell": 774, "r2SCAN_relaxations_in_the_main_cell": 106, "HSE06_relaxations": 54}, "host_crystal": {"lattice": "relaxed in r²SCAN", "primitive_cell_Å": ["5.1140 0.0000 -0.0063", "0.0000 5.1815 0.0000", "-0.8642 0.0000 5.2243"], "atoms_Å": ["Hf 0.8923 0.2168 1.5230", "Hf 3.3574 4.9648 3.6950", "Hf 3.7896 2.8075 1.0828", "Hf 0.4602 2.3740 4.1351", "O -0.1845 3.8465 2.7241", "O 4.4343 1.3350 2.4938", "O 4.0022 1.2557 5.1060", "O 0.2476 3.9258 0.1120", "O 1.6318 0.8613 3.4243", "O 2.6180 4.3202 1.7937", "O 2.1859 3.4521 4.4058", "O 2.0639 1.7294 0.8121"], "static_permittivity_in_r2SCAN_xx_yy_zz": [19.8, 18.3, 15.0], "supercells": {"small": {"atoms": 96, "nearest_image_Å": 10.6}, "main": {"atoms": 144, "nearest_image_Å": 12.4, "matrix": [[-1, 2, -1], [1, 2, 1], [2, -1, -1]], "k_point": [0.23, -0.23, -0.208]}, "large": {"atoms": 288, "nearest_image_Å": 15.9}}}, "notes_on_the_results": {"notes_with_values_in_HSE06_unless_they_name_another_method": ["Sn_Hf–N_i(+5) fits a point charge poorly, so its correction may be off by 0.2 eV, by a rough estimate.", "Sn_Hf–N_i(-5) has a state in which atoms of the host have left their sites, which isn't counted, whether the host or a guest holds the further electrons. It would lie under the more positive charges for a Fermi level above 4.94 eV.", "Sn_Hf–N_i(-4) has a state in which atoms of the host have left their sites, which isn't counted, whether the host or a guest holds the further electrons. It would lie under the more positive charges for a Fermi level above 5.16 eV.", "N_i(-3) is metastable: in r²SCAN the same atoms are 0.70 eV lower as another defect, which isn't counted and wasn't itself searched. There: One O lies between the sites, with 3 Hf at 2.05 to 2.20 Å and 5 O at 2.36 to 2.62 Å. One N lies on a 4-fold site of O, with 4 Hf at 2.08 to 2.23 Å and 2 O at 2.63 to 2.70 Å. Those two atoms are 3.03 Å apart. Of the host's other atoms, these have drawn together: O–Hf from 3.73 to 2.62 Å.", "N_i(-3) has more of the host's atoms off their sites than at -1, so its further carriers may be held by the rearranged host as much as by the defect.", "In r²SCAN, at some Fermi levels, the atoms of N_i are lower as another defect of charge -3, which isn't counted. There: One O lies between the sites, with 3 Hf at 2.05 to 2.20 Å and 5 O at 2.36 to 2.62 Å. One N lies on a 4-fold site of O, with 4 Hf at 2.08 to 2.23 Å and 2 O at 2.63 to 2.70 Å. Those two atoms are 3.03 Å apart. Of the host's other atoms, these have drawn together: O–Hf from 3.73 to 2.62 Å.", "In HSE06 the host traps a hole by itself, 0.10 eV from the band's edge, so a further one that a defect holds no more than 0.05 eV deeper isn't counted."]}, "run_times": ["search of many r²SCAN relaxations, four at a time, in the small cell, 17 runs (96 to 97 atoms): 2,017 to 4,594 s each on 16 vCPUs (AMD EPYC).", "r²SCAN relaxation, in the main cell, 107 runs: 79 to 408 s each on 8 vCPUs (AMD EPYC, Intel Xeon).", "HSE06 band edges, in the primitive cell (12 atoms): 17 s on 32 vCPUs (AMD EPYC).", "r²SCAN band edges, in the primitive cell, 2 runs (12 atoms): 8 to 42 s each on 32 vCPUs (AMD EPYC).", "HSE06 relaxation, in the main cell, 55 runs: 7 to 28 s each on one H100.", "r²SCAN relaxation, in the large cell: 94 s on 32 vCPUs (AMD EPYC).", "r²SCAN relaxation, in the large cell, 7 runs: 7 to 14 s each on one H100.", "PBE0 relaxation, in the main cell, 8 runs: 6 to 13 s each on one H100.", "PBE0 band edges, in the primitive cell (12 atoms): 15 s on 32 vCPUs (AMD EPYC)."]}